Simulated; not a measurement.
{"formula": "La2Pd3SnGe4", "space_group": "P-4m2", "property": "band gap", "method": {"name": "HSE06, without phonons or spin–orbit coupling", "program": "dft", "known_error": "In our tests HSE06 closed several narrow gaps, of up to 0.3 eV, and an optical one of 0.75 eV. A zero can also be false where the real crystal has a lower symmetry."}, "values": {"band_gap_eV": 0.0, "band_gap_with_spin_orbit_eV": null}, "structure": {"cell": {"a": 4.385, "c": 10.661}, "sites": [["La", "2g", 0, 0.5, 0.2664], ["Pd", "1a", 0, 0, 0], ["Pd", "2g", 0, 0.5, 0.6183], ["Sn", "1b", 0.5, 0.5, 0], ["Ge", "1c", 0.5, 0.5, 0.5], ["Ge", "1d", 0, 0, 0.5], ["Ge", "2g", 0, 0.5, 0.8479]], "relaxed_in": "r²SCAN", "starting_structure": "a calculated one from the Alexandria database"}, "ground_state": {"method": "r²SCAN", "program": "dft", "energy_above_hull_meV_per_atom": 50, "band_gap_eV": 0.0, "band_gap_with_spin_orbit_eV": 0.0, "magnetic_order": "none"}, "notes_on_the_results": {"notes": ["HSE06 with spin–orbit coupling wasn't run, since so plain a metal would have no gap with it either."]}, "run_times": {"this_property": ["HSE06 single point with band energies (10 atoms, 72 k-points, bands at 7 k-points): 32 s on 16 vCPUs (AMD EPYC)."]}}